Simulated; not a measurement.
{"formula": "Ba4Cu2Sc2O9", "space_group": "Fmmm", "property": "a calculation that gave no result", "of": {"calculation": "the phonons' Boltzmann equation", "settings": {"functional": "r2SCAN", "temperature": 300, "grain": 100}}, "method": {"name": "the phonons' Boltzmann equation, for the crystal as relaxed in r²SCAN", "program": "dft"}, "notes": ["The remaining notes are on the crystal's structure and ground state.", "r²SCAN binds monovalent Cu in oxides too weakly against divalent Cu and the metal, by about 0.1 eV for each Cu atom in our test against measurement. So it makes Cu₂O unstable against CuO and Cu, though the real one is stable.", "r²SCAN can choose the wrong magnetic order, or give one to a crystal that really has none."], "caution": "The crystal's structure or ground state is in some doubt; see the notes after the results.", "structure": {"cell": {"a": 8.25, "b": 8.325, "c": 15.844}, "sites": [["Ba", "16n", 0.2463, 0, 0.1323], ["Cu", "8h", 0, 0.2281, 0], ["Sc", "8c", 0, 0.25, 0.25], ["O", "4a", 0, 0, 0], ["O", "8f", 0.25, 0.25, 0.25], ["O", "8i", 0, 0, 0.244], ["O", "16m", 0, 0.2314, 0.3884]], "relaxed_in": "r²SCAN", "starting_structure": "a calculated one from the Materials Project"}, "ground_state": {"method": "r²SCAN", "program": "dft", "energy_above_hull_meV_per_atom": 8, "magnetic_order": "antiferromagnetic"}, "notes_on_the_results": {"notes": ["The conductivity isn't settled, since in 1 of the first 2 pairs of displaced supercells the electrons settled with other magnetic moments than the crystal's at rest.", "The remaining notes are on the crystal's structure and ground state.", "Where a spin is spread over several atoms, as here, the gap in r²SCAN was typically about half of HSE06's in our tests."]}, "run_times": {"this_calculation": ["Drawing of randomly displaced supercells: 2 s on 4 vCPUs (Intel Xeon).", "r²SCAN single point, 4 runs (spin-polarised): from 65 s (102 atoms, 4 k-points) to 73 s (170 atoms, 2 k-points) on 16 vCPUs (AMD EPYC), summing to 4.6 min.", "Together these used 74 vCPU-minutes."]}}